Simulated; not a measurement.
{"formula": "Rb4Au2SbP", "space_group": "Amm2", "property": "spin–orbit splittings at the band edges", "method": {"name": "r²SCAN with spin–orbit coupling", "program": "dft", "known_error": "In our tests on 11 semiconductors with no atom heavier than tellurium, r²SCAN's split-off energies were typically 5% under the measured ones (in Carrier and Wei, arXiv:cond-mat/0403409), while its gaps are usually too narrow, and its spin splittings have had only one test against measurement (Sakano et al., arXiv:1205.3005)."}, "notes": ["The bands, and so the gap, were made self-consistent with spin–orbit coupling, with no atom moved.", "Coordinates of k are in the reciprocal axes of the conventional cell.", "The remaining notes are on the crystal's structure and ground state.", "The gap in r²SCAN+rVV10 is typically 20 to 30% too narrow, by our tests."], "values": {"r²SCAN_gap_without_the_coupling_eV": 1.29, "r²SCAN_gap_with_the_coupling_eV": 1.2, "valence_top_at": "near k = (0.02, 0, 0)", "conduction_bottom_at": "near k = (0.02, 0, 0)", "valence_spin_splitting_meV": 0, "valence_spin_splitting_coefficient_α_eV_Å": "under 0.05", "conduction_spin_splitting_meV": 17, "conduction_spin_splitting_coefficient_α_eV_Å": 0.43}, "structure": {"cell": {"a": 6.64, "b": 10.563, "c": 7.681}, "sites": [["Rb", "4d", 0, 0.1638, 0], ["Rb", "4e", 0.5, 0.1742, 0.3189], ["Au", "4c", 0.2724, 0, 0.6826], ["Sb", "2a", 0, 0, 0.4281], ["P", "2b", 0.5, 0, 0.923]], "relaxed_in": "r²SCAN+rVV10", "starting_structure": "a calculated one from the Open Quantum Materials Database"}, "ground_state": {"method": "r²SCAN+rVV10", "program": "dft", "energy_above_hull_meV_per_atom": 4, "magnetic_order": "none"}, "notes_on_the_results": {"notes": ["Without the coupling, neither edge is a threefold level that lies clear of the other bands, so no split-off energy is given.", "Spins at the valence edge: the band's two branches lie within 1 meV of each other. Near Γ they have no splitting that is linear in k, or one with a coefficient under 0.05 eV Å. The fit gives about 0.017, which is too small to be resolved here.", "Spins at the conduction edge: the band's two branches lie 17 meV apart. The edge lies 0.020 Å⁻¹ from Γ, where time reversal makes them meet, and 2.7 meV lower than the band there. Near Γ they part by 2αk, with a linear coefficient α of 0.43 eV Å along [1 0 0] and next to nothing across it. The spins keep mostly to one axis, along [0 1 0]. Their component along it makes up 99% of their squared length, with each direction of k weighted by its splitting squared. Rashba's pattern makes up 42% of the spins' squared length, with the same weights."]}, "run_times": {"this_property": ["r²SCAN single point, 2 runs (8 atoms): 8 s (36 k-points) and 15 s (144 k-points) on 4 vCPUs (AMD EPYC).", "r²SCAN single point with band energies, 2 runs (8 atoms, 36 k-points): 7 s (bands at 4 k-points) and 14 s (bands at 53 k-points) on 4 vCPUs (AMD EPYC).", "r²SCAN+SOC single point with band energies (8 atoms, 36 k-points, with a search for the band edges over many further k-points): 29 s on 16 vCPUs (AMD EPYC).", "Together these used 11 vCPU-minutes."]}}